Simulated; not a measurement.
{"formula": "C7H7LiO4", "space_group": "P2_1/c", "property": "effective masses", "method": {"name": "r²SCAN+rVV10 without spin–orbit coupling or phonons, as the bare bands' conductivity masses, averaged over each edge's carriers at 300 K", "program": "The DFT code and BoltzTraP2 26.3.1"}, "notes": ["The layers lie in the bc plane.", "A carrier's mass is the harmonic mean over directions.", "The distance to the next band is the least at one k-point, among the states within 0.1 eV of the edge.", "A density-of-states mass gives the effective density of states at 300 K, and can lie under the conductivity mass where a band isn't parabolic.", "Values are capped at 50 mₑ. A heavier mass is only rough, and the interpolation's noise can make it far too light.", "The remaining notes are on the crystal's structure and ground state.", "The gap in r²SCAN+rVV10 is typically 20 to 30% too narrow, by our tests."], "caution": "Some of these results are doubtful; see the notes after them.", "structure": {"cell": {"a": 12.871, "b": 4.673, "c": 12.708, "beta": 109.86}, "sites": [["Li", "4e", 0.0037, 0.0501, 0.3523], ["H", "4e", 0.0959, -0.0215, 0.8491], ["H", "4e", 0.142, 0.2192, 0.7897], ["H", "4e", 0.1816, 0.6048, 0.7142], ["H", "4e", 0.2864, 0.5833, 0.4201], ["H", "4e", 0.3888, 0.0628, 0.7808], ["H", "4e", 0.4401, 0.2303, 0.4696], ["H", "4e", 0.488, -0.034, 0.6497], ["C", "4e", 0.1549, 0.7183, 0.5386], ["C", "4e", 0.2509, 0.5212, 0.5711], ["C", "4e", 0.2837, 0.118, 0.1757], ["C", "4e", 0.309, 0.0347, 0.9982], ["C", "4e", 0.3673, 0.177, 0.7019], ["C", "4e", 0.3949, 0.2298, 0.0261], ["C", "4e", 0.4224, 0.1235, 0.6274], ["O", "4e", 0.0737, 0.1379, 0.7946], ["O", "4e", 0.1136, 0.7035, 0.938], ["O", "4e", 0.1165, 0.7061, 0.1145], ["O", "4e", 0.2353, 0.0538, 0.2519]], "relaxed_in": "r²SCAN+rVV10", "starting_structure": "a measured one from the Crystallography Open Database"}, "values": {"electron_mass_mₑ": 4.0, "electron_masses_by_direction_mₑ": {"along b": 2.4, "at 9° from a": 3.7, "at 9° from the normal to the ab plane": 16}, "electron_mass_within_layers_mₑ": 4.2, "electron_density_of_states_mass_mₑ": 3.8, "effective_density_of_conduction_states_at_300_K_per_cm3": 1.8e+20, "conduction_bottom_at": "Γ", "distance_to_the_next_conduction_band_eV": 0.0, "hole_mass_mₑ": 15, "hole_masses_by_direction_mₑ": {"along b": 6.1, "at 13° from [10−1]": 45, "at 13° from [101]": "over 50"}, "hole_mass_within_layers_mₑ": 11, "hole_density_of_states_mass_mₑ": 10, "effective_density_of_valence_states_at_300_K_per_cm3": 8.4e+20, "valence_top_at": "Γ", "distance_to_the_next_valence_band_eV": 0.0}, "ground_state": {"method": "r²SCAN+rVV10", "program": "dft", "energy_above_hull_meV_per_atom": 133, "magnetic_order": "none"}, "notes_on_the_results": {"notes": ["Holes, whose edge lies at Γ: 6.08 mₑ along b, 44.7 at 13° from [10−1] and 140 at 13° from [101], with a harmonic mean of 15.5. Within the layers the mass runs from 6.08 mₑ along b to 49.3 along c, with a harmonic mean of 10.8. Their density-of-states mass, with all bands and valleys, is 10.4 mₑ. At the edge's own wavevector, the next band lies 0.04 eV lower. Among the states within 0.1 eV of the edge, that vertical distance falls to zero."], "on_the_method": {"known_error": "We have no test on bands as narrow as its electrons' and holes', whose masses depend strongly on the functional, and whose real carriers often hop as small polarons."}}, "run_times": {"this_property": ["r²SCAN+rVV10 single point with band energies, 6 runs (76 atoms, 16 k-points): from 12 s (bands at 1 k-point) to 85 s (bands at 320 k-points) on 16 vCPUs (AMD EPYC), summing to 4.3 min.", "BoltzTraP2, band interpolation and Boltzmann transport (76 atoms, 8 bands, 168 irreducible k-points): 4 s on 4 vCPUs (AMD EPYC).", "Together these used 69 vCPU-minutes."]}}